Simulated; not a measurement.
{"formula": "Ti5Pt", "space_group": "Cmmm", "property": "altermagnetism and spin splitting", "method": {"name": "r²SCAN", "program": "dft", "known_error": "Its classing of a given order agreed with a second analysis for all 137 antiferromagnets in our tests, so it is as sure as the calculated order and structure."}, "notes": ["The values leave out spin–orbit coupling."], "caution": "The crystal's structure or ground state is in some doubt; see the notes after the results.", "structure": {"cell": {"a": 4.392, "b": 13.716, "c": 3.299}, "sites": [["Ti", "2a", 0, 0, 0], ["Ti", "4i", 0, 0.34, 0], ["Ti", "4j", 0, 0.1725, 0.5], ["Pt", "2c", 0.5, 0, 0.5]], "relaxed_in": "r²SCAN", "starting_structure": "a calculated one from the Alexandria database"}, "values": {"is_altermagnet": false, "largest_spin_moment_within_a_sphere_μB": 1.03}, "ground_state": {"method": "r²SCAN", "program": "dft", "energy_above_hull_meV_per_atom": 80, "magnetic_order": "antiferromagnetic"}, "notes_on_the_results": {"notes": ["In the calculated order, spins are opposed in all of the Ti3–Ti3 pairs at 3.06 Å and in all at 3.30 Å. An element's sites are numbered as they come in the structure. The real crystal's pattern can be another.", "It isn't an altermagnet, since a translation takes one spin's atoms to the other's, which makes the two spins' bands the same at every k-point. None of the orders that were searched is one.", "The remaining notes are on the crystal's structure and ground state.", "Only some starts reach its moments, and DFT often gives such a metal moments that the real one lacks, so this one's may not be real."]}}